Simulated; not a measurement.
{"formula": "YPd4Sn12", "space_group": "Im-3", "property": "plasma frequency and Fermi velocity", "method": {"name": "r²SCAN", "program": "The DFT code and BoltzTraP2 26.3.1", "known_error": "In our tests on 28 metals, its plasma frequencies missed the measured ones by 13% in the median and were mostly too high, most of all in the magnets Fe and FeSn, at 1.7 and 2.6 times the measured."}, "notes": ["BoltzTraP2 interpolated the bands from 1471 irreducible k-points. The sums over the Fermi surface are at 300 K, without spin–orbit coupling. The plasma frequency is Drude's, unscreened. All electrons are taken to have one mean free path λ, which isn't calculated. Correlations that make electrons heavier are left out.", "The remaining notes are on the crystal's structure and ground state.", "r²SCAN puts grey tin, the reference for Sn, about 0.1 eV per atom too far below white tin, the metal (against the real difference in Mehl et al., arXiv:2010.07168). So a metal's formation energy can be about 0.1 eV too high for each Sn atom, as our fit to measured intermetallics also finds, with a wide scatter. That changes its energy above the hull only where elemental Sn is a competing phase."], "values": {"plasma_frequency_eV": 3.27, "rms_fermi_velocity_1e5_m_per_s": 5.13, "resistivity_times_mean_free_path_1e-16_ohm_m2": 25.2}, "structure": {"cell": {"a": 9.425}, "sites": [["Y", "2a", 0, 0, 0], ["Pd", "8c", 0.25, 0.25, 0.25], ["Sn", "24g", 0, 0.1591, 0.3429]], "relaxed_in": "r²SCAN", "starting_structure": "a guess, made by putting other elements into a known structure and scaling its cell"}, "ground_state": {"method": "r²SCAN", "program": "dft", "energy_above_hull_meV_per_atom": 77, "magnetic_order": "none"}, "notes_on_the_results": {"notes": ["On their own k-mesh, these sums have 0.38 states per eV and atom at the Fermi level."]}, "run_times": {"this_property": ["r²SCAN single point with band energies, 12 runs (17 atoms, 5×5×5 k-mesh): from 8 s (bands at 35 k-points) to 3.2 min (bands at 320 k-points) on 16 vCPUs, summing to 15 min.", "BoltzTraP2, band interpolation and Boltzmann transport, 6 runs (17 atoms, 6 bands): from 4 s (18 irreducible k-points) to 28 s (1,471 irreducible k-points) on 4 vCPUs (AMD EPYC), summing to 60 s.", "Together these used 4.1 vCPU-hours."]}}